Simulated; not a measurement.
{"material": "amorphous Hf₄₆Ti₃₇Zr₁₇ oxide", "family": "amorphous high-κ oxides", "design": {"base": "Hf", "second": "Zr", "second_percent": 17, "third": "Ti", "third_percent": 37, "fourth": null, "fourth_percent": 0, "nitrogen": 0}, "nominal_atomic_percent": {"Hf": 15.33, "O": 66.67, "Ti": 12.33, "Zr": 5.67}, "method": "One cell of this glass, which learned potentials quenched from the melt and DFT then relaxed. One cell's values scatter about the glass's. Springs kept the hot anions from pairing. So fast a quench leaves more disorder than a real glass has, and the composition may really crystallise or unmix. VASP then calculated the cells in r²SCAN+rVV10 at one k-point, without spin. A cell counts as relaxed if no force is over 0.15 eV/Å. A learned potential proposes how the ions follow a strain or a field, and directions in which it slides are pinned. That can leave one cell's modulus a fifth too high. The moduli are Voigt's averages, an upper bound. Neighbours are counted within 1.32 times the cation's usual distance to its three nearest anions, and their means are over the cations. The mean bond length averages each kind of bond's median. The formation energy is from the elements' crystals and molecules, whose runs had their own cutoff and k-meshes, with no correction. The electrons' responses are plain r²SCAN's. The spectrum is of independent electrons on a finer mesh, with the empty bands raised by HSE06's shift. Tauc's line is fitted where α is 30,000 to 200,000 per cm, and no gap is given where it ends well below the cells' lowest transitions. The index is at 633 nm, from ε∞ in a finite field, with that spectrum's dispersion.", "check_against_measurements": {"summary": "Against measurements on dense films and bulk glasses of oxides and oxynitrides, this method's mean error, and its root-mean-square error in a change, were: density 1% low and 5% (45 cases); Young's modulus 18% low and 21% (29 cases); index 1% high and 3% (34 cases); dielectric constant κ 3% low and 37% (76 cases); Tauc gap 13% low and 23% (31 cases, and 1 with no value). Over amorphous materials of all sorts, they were 1% high and 2% for 50 bond lengths, and 1% high and 13% for 53 coordination numbers. No formation energy or thermal conductivity was compared.", "properties": {"density": {"bar": "met", "least_change_taken_as_resolved": "12%"}, "Young's modulus": {"bar": "missed, with an error in a change of 21% (23% among films), against a bar of 11% and 64% for predicting no change", "least_change_taken_as_resolved": "26%"}, "refractive index": {"bar": "missed, with an error in a change of 4.1% among films, against a bar of 3.5% and 19% for predicting no change", "least_change_taken_as_resolved": "7%"}, "dielectric constant κ": {"bar": "missed, with an error in a change of 37% (45% among films), against a bar of 15% and 90% for predicting no change", "least_change_taken_as_resolved": "57%"}, "Tauc gap": {"bar": "missed, with an error in a change of 23%, against a bar of 9% and 39% for predicting no change", "least_change_taken_as_resolved": "26%"}, "mean bond length": {"bar": "missed, with an error in a change of 2.7% among films, against a bar of 2% and 22% for predicting no change", "least_change_taken_as_resolved": "4%"}, "mean coordination number": {"bar": "missed, with an error in a change of 13% (15% among films), against a bar of 10% and 69% for predicting no change", "least_change_taken_as_resolved": "17%"}}}, "atoms_in_the_cell": {"Hf": 15, "O": 66, "Ti": 12, "Zr": 6}, "density_g_per_cm3": 6.754, "youngs_modulus_gpa": 129.108, "mean_coordination": 6.182, "mean_bond_length_angstrom": 2.062, "formation_energy_ev_per_atom": -3.547, "bulk_modulus_gpa": 107.995, "shear_modulus_gpa": 49.628, "failures": [], "structure_from_the_learned_potential": {"cubic_cell_side_angstrom": 10.6, "positions_angstrom": {"Hf": [[9.177, 6.122, 0.851], [5.254, 8.709, 3.908], [4.863, 3.235, 2.628], [2.931, 1.864, 0.025], [7.941, 7.77, 6.122], [9.171, 0.047, 8.425], [1.743, 9.811, 8.43], [2.389, 5.362, 0.24], [0.367, 6.059, 8.219], [7.213, 1.034, 4.254], [3.672, 4.447, 7.925], [8.906, 4.048, 6.212], [6.531, 6.143, 2.56], [0.596, 8.265, 0.138], [0.128, 10.369, 5.553]], "O": [[6.44, 2.09, 2.868], [2.435, 7.175, 1.366], [4.276, 6.283, 6.804], [6.258, 9.003, 6.024], [10.202, 7.751, 2.02], [1.381, 9.067, 6.424], [3.414, 4.84, 1.995], [0.906, 7.915, 8.676], [8.191, 5.321, 9.842], [0.448, 6.107, 10.393], [9.09, 6.529, 7.45], [3.377, 2.256, 3.588], [5.599, 4.72, 3.803], [9.226, 8.036, 4.447], [4.968, 2.818, 8.566], [5.552, 0.399, 8.095], [1.701, 4.384, 8.783], [1.561, 3.395, 0.663], [0.587, 5.331, 2.373], [7.547, 3.852, 7.893], [7.669, 2.775, 5.359], [6.654, 7.434, 7.909], [5.628, 0.966, 5.583], [8.874, 9.961, 1.511], [3.715, 3.988, 10.082], [0.074, 2.965, 5.967], [3.808, 9.436, 5.213], [5.258, 8.037, 10.064], [0.573, 2.612, 3.352], [5.988, 4.629, 1.231], [3.274, 6.332, 9.226], [9.935, 4.135, 8.106], [9.09, 9.367, 6.811], [8.546, 5.719, 2.76], [7.23, 5.61, 6.18], [4.854, 2.296, 0.762], [3.9, 6.824, 4.371], [5.112, 7.561, 2.216], [5.599, 5.35, 8.951], [6.839, 9.794, 3.571], [5.109, 3.955, 6.307], [7.103, 2.55, 10.133], [0.688, 9.796, 3.505], [2.543, 3.149, 6.698], [9.874, 1.964, 9.363], [0.127, 10.019, 9.704], [1.35, 7.134, 4.207], [1.686, 0.992, 5.125], [7.629, 10.101, 9.573], [6.151, 9.874, 0.956], [2.2, 1.31, 8.869], [9.143, 0.254, 4.31], [0.339, 0.601, 7.382], [1.97, 0.865, 1.411], [6.552, 7.104, 4.414], [9.202, 7.912, 10.24], [9.819, 5.396, 5.05], [8.042, 1.354, 7.502], [2.305, 4.62, 4.369], [3.901, 9.806, 2.675], [4.084, 0.154, 10.376], [2.393, 9.083, 10.277], [7.417, 7.231, 1.107], [3.729, 8.803, 7.723], [9.392, 3.854, 0.779], [1.636, 6.093, 6.757]], "Ti": [[2.618, 6.042, 3.213], [8.747, 3.337, 9.609], [4.734, 7.299, 8.586], [1.766, 2.986, 4.913], [7.75, 8.961, 0.462], [5.626, 3.856, 10.202], [4.969, 10.025, 6.629], [7.38, 5.779, 8.256], [10.214, 6.488, 3.736], [9.544, 9.369, 3.067], [0.279, 3.58, 1.904], [5.472, 5.516, 5.479]], "Zr": [[5.962, 0.699, 10.154], [6.293, 2.248, 7.103], [4.057, 8.868, 0.844], [0.848, 2.661, 7.888], [2.662, 7.553, 5.927], [2.423, 0.439, 3.254]]}}, "structure_relaxed_by_dft": {"cubic_cell_side_angstrom": 10.608, "positions_angstrom": {"Hf": [[9.188, 6.125, 0.837], [5.242, 8.707, 3.912], [4.856, 3.244, 2.631], [2.931, 1.86, 0.046], [7.933, 7.777, 6.111], [9.177, 0.059, 8.434], [1.743, 9.824, 8.434], [2.387, 5.358, 0.238], [0.355, 6.066, 8.233], [7.225, 1.041, 4.238], [3.688, 4.448, 7.944], [8.92, 4.032, 6.225], [6.54, 6.14, 2.567], [0.604, 8.268, 0.128], [0.113, 10.376, 5.561]], "O": [[6.454, 2.121, 2.862], [2.445, 7.17, 1.352], [4.259, 6.275, 6.81], [6.222, 8.988, 6.014], [10.217, 7.745, 2.024], [1.374, 9.081, 6.427], [3.42, 4.833, 1.995], [0.926, 7.913, 8.68], [8.189, 5.32, 9.846], [0.449, 6.108, 10.401], [9.084, 6.541, 7.464], [3.398, 2.256, 3.633], [5.584, 4.726, 3.812], [9.236, 8.038, 4.444], [4.989, 2.828, 8.583], [5.539, 0.407, 8.08], [1.709, 4.407, 8.793], [1.577, 3.394, 0.673], [0.601, 5.326, 2.366], [7.553, 3.866, 7.899], [7.687, 2.764, 5.361], [6.65, 7.432, 7.885], [5.655, 0.962, 5.572], [8.88, 9.953, 1.514], [3.723, 3.994, 10.085], [0.082, 2.971, 5.991], [3.778, 9.498, 5.187], [5.274, 8.064, 10.047], [0.584, 2.642, 3.375], [5.99, 4.639, 1.233], [3.282, 6.336, 9.237], [9.944, 4.138, 8.125], [9.072, 9.39, 6.804], [8.56, 5.725, 2.749], [7.24, 5.611, 6.184], [4.849, 2.307, 0.767], [3.899, 6.843, 4.385], [5.121, 7.549, 2.212], [5.602, 5.362, 8.958], [6.819, 9.806, 3.58], [5.124, 3.963, 6.327], [7.11, 2.553, 10.144], [0.708, 9.808, 3.525], [2.554, 3.152, 6.715], [9.891, 1.962, 9.377], [0.122, 10.019, 9.693], [1.347, 7.127, 4.206], [1.677, 1.005, 5.145], [7.633, 10.102, 9.573], [6.162, 9.882, 0.958], [2.192, 1.308, 8.893], [9.15, 0.252, 4.297], [0.332, 0.609, 7.385], [2.011, 0.88, 1.468], [6.559, 7.099, 4.421], [9.217, 7.911, 10.247], [9.8, 5.399, 5.059], [8.045, 1.386, 7.536], [2.319, 4.622, 4.361], [3.933, 9.803, 2.661], [4.092, 0.157, 10.388], [2.392, 9.104, 10.282], [7.427, 7.235, 1.111], [3.723, 8.788, 7.704], [9.412, 3.867, 0.763], [1.593, 6.101, 6.743]], "Ti": [[2.625, 6.043, 3.209], [8.752, 3.333, 9.622], [4.741, 7.298, 8.583], [1.785, 2.983, 4.933], [7.745, 8.957, 0.456], [5.629, 3.864, 10.213], [4.954, 10.044, 6.614], [7.391, 5.783, 8.251], [10.216, 6.478, 3.736], [9.574, 9.372, 3.061], [0.282, 3.575, 1.91], [5.473, 5.527, 5.486]], "Zr": [[5.968, 0.696, 10.151], [6.295, 2.252, 7.097], [4.062, 8.863, 0.842], [0.853, 2.667, 7.91], [2.637, 7.552, 5.939], [2.465, 0.416, 3.311]]}}, "run_times": ["melt and quench on the learned potential PET-MAD-S 1.6 (with VASP's single points, to correct its pressure), 6 runs (99 to 102 atoms): 8,300 to 8,974 s each on 4 vCPUs (AMD EPYC).", "r²SCAN+rVV10 relaxation in VASP, 6 runs (99 to 102 atoms): 326 to 1,953 s each on 16 vCPUs (AMD EPYC, Intel Xeon).", "r²SCAN response to a field in VASP, 4 runs (99 to 102 atoms): 824 to 1,696 s each on 16 vCPUs (AMD EPYC, Intel Xeon).", "r²SCAN+rVV10 force constants in VASP, 4 runs (99 to 102 atoms): 749 to 1,368 s each on 16 vCPUs (AMD EPYC).", "r²SCAN+rVV10 elastic constants in VASP, 6 runs (99 to 102 atoms): 1,160 to 1,678 s each on 16 vCPUs (AMD EPYC, Intel Xeon).", "HSE06 levels in VASP, 4 runs (99 to 102 atoms): 119 to 344 s each on 16 vCPUs (AMD EPYC, Intel Xeon).", "r²SCAN optical spectrum in VASP, 4 runs (99 to 102 atoms): 683 to 1,109 s each on 16 vCPUs (AMD EPYC, Intel Xeon)."]}